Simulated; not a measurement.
{"formula": "Sr6CaSn3N2", "space_group": "Cmmm", "property": "relaxed structure and formation energy", "method": {"name": "r²SCAN", "program": "dft", "known_error": "On alloys and other crystals with few anions or none in our tests, it missed measured formation enthalpies by 0.05 eV per atom and volumes by 1.5% on average. Its competing phases and elements may have used one too. Put on one zero, their energies agreed within 0.13 meV per atom in nine of ten, but about one magnetic run in fifty ended in another state."}, "notes": ["A learned potential took the relaxation's first steps, and DFT finished it. No distortion of lower symmetry was looked for, except any that an order of spins or orbitals brings, so the crystal may be unstable against one.", "The values with spin–orbit coupling rest on a further run, with no atom moved. All the others leave it out.", "The hull is built from a list of measured and predicted phases of these elements, in the same method. Most of those were relaxed by a learned potential and then loosely by DFT, which in a few left the potential's cell as it was.", "The states at the Fermi level are averaged over about 0.1 eV.", "A label such as Sr1 counts that element's sites, in the structure's order.", "Our list of phases has no other structure of this formula, so none was compared."], "values": {"formation_energy_eV_per_atom": -0.824, "energy_above_hull_meV_per_atom": 8, "cohesive_energy_eV_per_atom": 3.51, "band_gap_eV": 0.0, "states_at_fermi_level_per_eV_per_atom": 0.1, "unenhanced_sommerfeld_coefficient_mJ_per_K2_per_mol_of_atoms": 0.24, "density_g_per_cm3": 4.62, "volume_Å3_per_atom": 28.45, "magnetic_order": "none", "formation_energy_with_spin_orbit_eV_per_atom": -0.825, "band_gap_with_spin_orbit_eV": 0.0, "states_at_fermi_level_with_spin_orbit_per_eV_per_atom": 0.11, "dimensions_of_bonding": 3, "is_polar": false, "nearest_neighbours_Å": {"Sr–N": 2.44, "Ca–N": 2.5, "Sn–Sn": 3.25, "Sr–Sn": 3.49}, "neighbours": {"Sr1": "1 N at 2.44 Å, 6 Sn (2 at 3.50 and 4 at 3.71 Å) and 6 Sr (2 at 3.65, 2 at 3.69 and 2 at 3.70 Å)", "Sr2 and Sr3": "2 N at 2.59 to 2.65 Å (173 to 174° apart), 2 Ca at 3.50 to 3.53 Å, 4 Sn at 3.49 to 3.92 Å and 6 Sr at 3.65 to 3.70 Å", "Ca": "2 N at 2.50 Å (180° apart), 8 Sr (4 at 3.50 and 4 at 3.53 Å) and 4 Sn at 3.70 Å", "Sn1": "8 Sr (4 at 3.49 and 4 at 3.55 Å) and 4 Ca at 3.70 Å [cuboctahedron]", "Sn2": "2 Sn at 3.25 Å and 10 Sr at 3.50 to 3.92 Å", "N": "5 Sr (1 at 2.44, 2 at 2.59 and 2 at 2.65 Å) and 1 Ca at 2.50 Å [NSr₅Ca octahedron, angles 87 to 93°]"}, "lowest_mixture_of_other_formulas": [{"formula": "Sr7Sn3N2", "space_group": "Pmna", "share_of_atoms": 0.857, "formation_energy_eV_per_atom": -0.811, "structure_is_from": "OQMD"}, {"formula": "Ca7Sn3N2", "space_group": "Cmmm", "share_of_atoms": 0.143, "formation_energy_eV_per_atom": -0.953, "structure_is_from": "Alexandria"}], "energy_above_that_mixture_meV_per_atom": 8}, "structure": {"cell": {"a": 5.169, "b": 25.008, "c": 5.281}, "sites": [["Sr", "4i", 0, 0.1974, 0], ["Sr", "4i", 0, 0.4054, 0], ["Sr", "4j", 0, 0.0937, 0.5], ["Ca", "2a", 0, 0, 0], ["Sn", "2c", 0.5, 0, 0.5], ["Sn", "4j", 0, 0.2894, 0.5], ["N", "4i", 0, 0.1, 0]], "relaxed_in": "r²SCAN", "before_relaxation": {"source": "a calculated one from the Open Quantum Materials Database", "space_group": "Cmmm", "cell": {"a": 5.187, "b": 24.959, "c": 5.29}, "sites": [["Sr", "4i", 0, 0.1983, 0], ["Sr", "4i", 0, 0.4049, 0], ["Sr", "4j", 0, 0.0945, 0.5], ["Ca", "2a", 0, 0, 0], ["Sn", "2c", 0.5, 0, 0.5], ["Sn", "4j", 0, 0.2907, 0.5], ["N", "4i", 0, 0.1003, 0]]}}, "notes_on_the_results": {"notes": ["The formation energy is relative to fcc Sr (ferromagnetic in r²SCAN, unlike the real metal; the moments lower it by about 8 meV per atom), fcc Ca, grey Sn and N₂ molecules.", "The relaxed crystal is itself among the listed phases, one from OQMD.", "No moments survive from a start with parallel spins.", "It has no gap, as the valence and conduction bands overlap, by at least 0.59 eV.", "With spin–orbit coupling it has no gap, as the valence and conduction bands overlap by at least 0.50 eV. Without it there is none, as they overlap by at least 0.59 eV. The two overlaps come from different k-points, so a change in them needn't all be the coupling's."]}, "run_times": {"relaxation_and_ground_state": ["The learned potential PET-MAD, first guess at the structure, which DFT may not use (12 atoms): 9 s on 4 vCPUs (AMD EPYC).", "r²SCAN single point, 3 runs (12 atoms): from 13 s (100 k-points, light settings) to 30 s (36 k-points, spin-polarised) on 4 vCPUs (AMD EPYC), summing to 67 s.", "r²SCAN single point (12 atoms, 320 k-points): 14 s on 16 vCPUs (AMD EPYC).", "r²SCAN relaxation (12 atoms, 100 k-points, 5 steps): 13 s on 16 vCPUs (AMD EPYC).", "r²SCAN single point with band energies, 2 runs (12 atoms, 160 k-points): 24 s (bands at 125 k-points) and 36 s (bands at 403 k-points) on 16 vCPUs (AMD EPYC).", "r²SCAN single point with band energies, 2 runs (12 atoms, 160 k-points): 25 s (bands at 17 k-points) and 30 s (bands at 10 k-points) on 4 vCPUs (AMD EPYC).", "r²SCAN single point with density of states (12 atoms, 72 k-points, 576-point k-mesh for the density of states): 18 s on 16 vCPUs (AMD EPYC).", "r²SCAN+SOC single point with density of states (12 atoms, 72 k-points, 576-point k-mesh for the density of states): 44 s on 16 vCPUs (AMD EPYC).", "r²SCAN+SOC single point with band energies (12 atoms, 72 k-points, bands at 14 k-points): 19 s on 16 vCPUs (AMD EPYC).", "Together these used 54 vCPU-minutes."]}}